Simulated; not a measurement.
{"reaction": "[Zn(H₂O)₆]²⁺ + C₂H₃O₂⁻ ⇌ [Zn(C₂H₃O₂)(H₂O)₅]⁺ + H₂O", "what": "Binding of C₂H₃O₂⁻, to give Zn(II) with 1 × acetate, at a net charge of +1", "ligand": {"name": "acetate", "as_a_neutral_molecule": "C₂H₄O₂", "SMILES_without_its_movable_protons,_and_with_its_donors_numbered": "[O-:1]C(C)=[O:2]"}, "about": "An equilibrium in water at 25 °C and infinite dilution, of the sort that decides what wet etches, cleans and polishes dissolve and keep in solution. A complex here has one central atom, and is given in its lowest form found, with whatever number of bound waters that has. Ions and ligands are crossed to fill series, so many of these species would really precipitate, polymerise or react further, or form too slowly to be seen, and none of that is considered.", "series": ["Binding of C₂H₃O₂⁻, to give M(II) with 1 × acetate, at a net charge of +1", "Binding of L, with a charge of −1, to give Zn(II) with 1 × L, at a net charge of +1", "Binding of C₂H₃O₂⁻, to give Zn(II) with n × acetate, at a net charge of +2 − n"], "method": {"solvent": "There are two models of the water, both inside a continuum. The fuller one gives each solute 12 explicit outer waters, beyond any that are bound to its centre. The other has no outer waters. The continuum has no hydrogen bonds, and hydrates small or highly charged ions too weakly, so without outer waters a reaction that neutralises charge is often too favourable by many powers of ten.", "structures": "The learned potential OrbMol-v2, with a cheap continuum and corrections from DFT, searched the number of bound waters, the donors, the protons' places, the shape and the conformation. The lowest forms were then relaxed in B3LYP-D4 by PySCF, in C-PCM water with SMD's radii, with def2-SVP on H to F, def2-TZVP on heavier atoms (less the main groups' f functions), and diffuse functions on N, chalcogens and halogens. They were ranked by their free energy in ωB97M-V, the main method, less 8 kJ/mol for each bound water, which is our estimate of its gain from outer waters. The lowest was given outer waters, as were any close second and any likely form with one or two more bound waters, which may last only among outer ones. The lowest of those was then taken, by that method and the potential's vibrations, or by DFT's own where those were in doubt. It's used in every method. The model with no outer waters uses the form from which that cluster was begun, which needn't be its own lowest. Except under its clusters, a species is described below as it is with no outer waters.", "outer_waters": "The learned potential searched about 250 arrangements of the outer waters on that form, and B3LYP-D4 relaxed the whole of the likeliest cluster in which the solute keeps its protons and ligands. Its vibrations are from one-sided differences of DFT's forces, less the potential's estimate of their anharmonic error. A solute X has the chemical potential of X(H₂O)₁₂, less that of (H₂O)₁₂ at a twelfth of the liquid's concentration. One minimum so stands for the liquid's many arrangements. Bound waters may come off as it relaxes, which leaves more than 12 outer ones, and those further ones are subtracted at water's own chemical potential. The solute's conformation isn't searched again among the waters, so it may keep an inner hydrogen bond that they would really open. A free ligand, or an ion with only water's ligands, usually has the mean of two or three independent searches. Any CCSD(T) value with outer waters is ωB97M-V's, plus what CCSD(T) changes in the reaction without them, in which each proton is for this counted as H₃O⁺ less H₂O. There is none if a species has another form among the waters.", "free_energies": "All methods share the terms for nuclear motion: a rigid rotor with B3LYP-D4's unscaled harmonic vibrations, from differences of its forces, with Grimme's free-rotor entropy for modes under about 100 cm⁻¹. Small imaginary wavenumbers, which waters' nearly free turns often give, count as real. The terms include the spin's multiplicity and the symmetry number, which for a complex and its clusters is that of its donors on the nearest ideal polyhedron, halved if it's chiral and its ligand isn't. A linear complex has the whole molecule's, if that is larger. Other forms, conformers and orbital degeneracy aren't counted. Solutes are at 1 mol/L, and water is the pure liquid.", "energies": "Final energies are single points by PySCF, in the def2-TZVPD basis with density fitting, in SMD's continuum of water at 25 °C, with SMD18's radii for Br and I and at least 2 Å for each metal. Elements past Kr have def2's scalar-relativistic core potentials, and there is no other relativity, no spin–orbit coupling and no counterpoise correction. The second continuum is C-PCM, with 1.2 times the van der Waals radii (1.32 Å for H, and at least 2.4 Å for metals) and no surface tensions. The values in a vacuum are on the same structures. There most ions with two or more negative charges don't bind their last electrons, which only the basis holds in. CCSD(T) is a composite estimate of its basis limit in a vacuum, with ωB97M-V's solvation energy added: Hartree–Fock in quadruple zeta, MP2's correlation extrapolated from triple and quadruple zeta (both by PySCF), and Psi4's DLPNO-CCSD(T) less its local MP2 in triple zeta, with its normal cut-offs, but for a tight one on pairs and looser ones on triples. The bases are jun-cc-pV(n+d)Z for H, B to F and Al to Cl, cc-pwCVnZ for the d block, and aug-cc-pwCVnZ less its highest diffuse shell for the heavier p block, with core potentials from Cu on. The d block's outer cores and the heavier p block's d shells are correlated, and other cores are frozen. On 14 small reactions of ours, the local approximation was 0.014 eV (0.6% of their mean size) from canonical CCSD(T) on average, and at most 0.04 eV (3%), and bound every complex a little too weakly.", "water": "With outer waters, a water molecule's chemical potential is the step from (H₂O)₁₂ to (H₂O)₁₃, by the means of about 16 searches of each. Without them, it's that of one molecule in the continuum, at 55.34 mol/L.", "properties": "Charges, spins and Wiberg's bond orders are of ωB97M-V's orbitals in SMD, in intrinsic atomic orbitals that are built on the free atoms' Hartree–Fock orbitals. The frontier levels are that calculation's too, where the lowest empty one is often a diffuse state, and the dipole is about the centre of mass.", "tests": "Of 464 species that were searched again with twice the starts, 13 came out over 14 kJ/mol lower with outer waters, which is 2.5 powers of ten in a constant, and 13 as much higher. The largest fall was 25 kJ/mol. Of 925 searches of outer waters on ions that had several, 1 ended over 25 kJ/mol above their middle one, or the lower of two. Such a stray is left out, but wouldn't be noticed in a complex with a ligand, which nearly always has only one. In 189 reactions with no outer waters, ωB97M-V/def2-QZVPPD was 2.9 kJ/mol from the main method on average (4.2% of their free energies' mean size). In 189 reactions with no outer waters, ωB97M-V by Psi4 was 0.9 kJ/mol from the main method on average (1.3% of their free energies' mean size).", "runs": "The runs below include those on rival forms, whose warnings needn't apply to the forms that are used."}, "results": [{"model": "with 12 outer waters", "equation": "[Zn(H₂O)₆]²⁺ + C₂H₃O₂⁻ ⇌ [Zn(C₂H₃O₂)(H₂O)₅]⁺ + H₂O", "known_error": "Against 553 binding constants that were measured, or follow from measured constants, ωB97M-V's values with 12 outer waters were 2.5 powers of ten off on average (50% of their mean size), with a mean error of +1.8. The other methods' average misses were: PBE0-D3(BJ) 3.3, r²SCAN-D4 2.9, CCSD(T) 2.5 (on 131). Between like-charged cases that differ only in the ion or the ligand, the 2741 changes were off by 67% of their measured mean size, and 92% of the 1754 of a power of ten or more had the right sign. Within one oxidation state, the 2708 changes were off by 67% of their measured mean size, and 92% of the 1736 of a power of ten or more had the right sign. The check of ωB97M-V, whose marks were 2 powers of ten, 50% and 85%, was missed. For the 270 with a ligand that we class, like this one, as binding by one donor, the mean error was +0.3, with a standard deviation of 1.9. For the 137 with this case's charges, the mean error was +1.3, with a standard deviation of 2.0. For the 45 with this ion, the mean error was +2.7, with a standard deviation of 2.1. For the 17 with this ligand, the mean error was +0.6, with a standard deviation of 1.3.", "scatter": "Independent searches of one solute's outer waters scatter by about 6 kJ/mol, which here is a standard deviation of about 1.3 in the value.", "log₁₀ K of binding": {"ωB97M-V": 2.7, "PBE0-D3(BJ)": 3.0, "r²SCAN-D4": 2.6, "CCSD(T)": 2.9}, "agreement": "The 4 methods agree in sign, and span 0.4, or 15% of ωB97M-V's value. They share the structures and the model of the water, whose errors aren't in that spread."}, {"model": "with no outer waters", "equation": "[Zn(H₂O)₆]²⁺ + C₂H₃O₂⁻ ⇌ [Zn(C₂H₃O₂)(H₂O)₅]⁺ + H₂O", "known_error": "Against 553 binding constants that were measured, or follow from measured constants, ωB97M-V's values with no outer waters were 9.3 powers of ten off on average (185% of their mean size), with a mean error of +9.3. The other methods' average misses were: PBE0-D3(BJ) 10.0, r²SCAN-D4 10.1, LC-ωPBE-D3(BJ) 10.4, CCSD(T) 9.1 (on 188). Between like-charged cases that differ only in the ion or the ligand, the 2741 changes were off by 121% of their measured mean size, and 93% of the 1754 of a power of ten or more had the right sign. Within one oxidation state, the 2708 changes were off by 120% of their measured mean size, and 93% of the 1736 of a power of ten or more had the right sign. The check of ωB97M-V, whose marks were 2 powers of ten, 50% and 85%, was missed. For the 270 with a ligand that we class, like this one, as binding by one donor, the mean error was +6.9, with a standard deviation of 5.1. For the 137 with this case's charges, the mean error was +7.7, with a standard deviation of 4.2. For the 45 with this ion, the mean error was +8.0, with a standard deviation of 5.3. For the 17 with this ligand, the mean error was +5.8, with a standard deviation of 2.4.", "log₁₀ K of binding": {"ωB97M-V": 7.0, "PBE0-D3(BJ)": 7.4, "r²SCAN-D4": 7.9, "LC-ωPBE-D3(BJ)": 7.0, "CCSD(T)": 7.2}, "agreement": "The 5 methods agree in sign, and span 0.9, or 13% of ωB97M-V's value. They share the structures and the model of the water, whose errors aren't in that spread.", "in_another_continuum": {"ωB97M-V in C-PCM": 11.8}}], "free_energy's_parts_kJ_per_mol": {"ωB97M-V energy in a vacuum": -906.7, "ωB97M-V SMD solvation": 844.9, "B3LYP-D4 nuclear motion, with spin and symmetry": 21.7, "total with no outer waters": -40.1, "ωB97M-V change to the model with outer waters": 24.5, "total with 12 outer waters": -15.6}, "species": [{"species": "[Zn(H₂O)₆]²⁺", "spin": "singlet", "coordination_number": 6, "shape": "octahedral", "bonds_to_the_centre": [{"donor": "H₂O", "B3LYP-D4_lengths_Å": [2.12, 2.12, 2.121, 2.125, 2.128, 2.128], "ωB97M-V_bond_orders": [0.11, 0.11, 0.11, 0.11, 0.11, 0.11]}], "ωB97M-V_charges_e": {"Zn": 1.58, "H₂O, on average": 0.07}, "most_positive_proton": {"on": "O", "ωB97M-V_charge_e": 0.436, "B3LYP-D4_bond_length_Å": 0.971}, "ωB97M-V_levels_eV": {"highest filled": -12.048, "lowest empty": 0.319}, "ωB97M-V_dipole_D": 6.14, "ωB97M-V_SMD_solvation_energy_kJ_per_mol": -912.2, "CCSD_T1_diagnostic": 0.0096, "B3LYP-D4_zero_point_energy_kJ_per_mol": 382.4, "B3LYP-D4_symmetric_stretch_of_the_bonds_to_the_centre_cm⁻¹": 347, "symmetry_number": 24, "searched": {"relaxations by the learned potential": 264, "constitutions ranked by DFT": 9, "forms that DFT began to relax": 6}, "other_forms": [{"form": "[Zn(H₂O)₅]²⁺", "spin": "singlet", "shape": "trigonal bipyramidal", "donors": {"H₂O": 5}, "free_energy_above_it_with_no_outer_waters_kJ_per_mol": {"ωB97M-V": 15.4, "PBE0-D3(BJ)": 12.4, "r²SCAN-D4": 18.5, "LC-ωPBE-D3(BJ)": 10.0}}], "its_clusters_with_outer_waters": [{"hydrogen_bonds_given_to_the_outer_waters": 12, "hydrogen_bonds_taken_from_them": 5, "ωB97M-V_charge_on_them_e": 0.56, "B3LYP-D4_bonds_to_the_centre_Å": {"H₂O": [2.102, 2.126, 2.15, 2.161, 2.169, 2.171]}, "ωB97M-V_chemical_potential_less_that_with_no_outer_waters_kJ_per_mol": -14.2}, {"hydrogen_bonds_given_to_the_outer_waters": 12, "hydrogen_bonds_taken_from_them": 5, "ωB97M-V_charge_on_them_e": 0.54, "B3LYP-D4_bonds_to_the_centre_Å": {"H₂O": [2.125, 2.137, 2.139, 2.141, 2.162, 2.184]}, "ωB97M-V_chemical_potential_less_that_with_no_outer_waters_kJ_per_mol": -15.3}, {"hydrogen_bonds_given_to_the_outer_waters": 11, "hydrogen_bonds_taken_from_them": 4, "ωB97M-V_charge_on_them_e": 0.56, "B3LYP-D4_bonds_to_the_centre_Å": {"H₂O": [2.119, 2.123, 2.126, 2.138, 2.162, 2.198]}, "ωB97M-V_chemical_potential_less_that_with_no_outer_waters_kJ_per_mol": -17.9}]}, {"species": "C₂H₃O₂⁻", "spin": "singlet", "ωB97M-V_most_negative_donor's_charge_e": -0.8, "ωB97M-V_levels_eV": {"highest filled": -9.431, "lowest empty": 1.207}, "ωB97M-V_dipole_D": 5.56, "ωB97M-V_SMD_solvation_energy_kJ_per_mol": -301.2, "CCSD_T1_diagnostic": 0.0168, "B3LYP-D4_zero_point_energy_kJ_per_mol": 126.5, "symmetry_number": 1, "searched": {"relaxations by the learned potential": 132, "constitutions ranked by DFT": 1, "forms that DFT began to relax": 1}, "its_clusters_with_outer_waters": [{"hydrogen_bonds_given_to_the_outer_waters": 0, "hydrogen_bonds_taken_from_them": 5, "ωB97M-V_charge_on_them_e": -0.38, "ωB97M-V_chemical_potential_less_that_with_no_outer_waters_kJ_per_mol": -10.3}, {"hydrogen_bonds_given_to_the_outer_waters": 0, "hydrogen_bonds_taken_from_them": 6, "ωB97M-V_charge_on_them_e": -0.39, "ωB97M-V_chemical_potential_less_that_with_no_outer_waters_kJ_per_mol": -15.6}, {"hydrogen_bonds_given_to_the_outer_waters": 0, "hydrogen_bonds_taken_from_them": 5, "ωB97M-V_charge_on_them_e": -0.39, "ωB97M-V_chemical_potential_less_that_with_no_outer_waters_kJ_per_mol": -14.6}]}, {"species": "[Zn(C₂H₃O₂)(H₂O)₅]⁺", "spin": "singlet", "coordination_number": 6, "shape": "octahedral", "opposite_each_other": ["H₂O and H₂O", "H₂O and H₂O", "H₂O and carboxyl O of C₂H₃O₂"], "bonds_to_the_centre": [{"donor": "carboxyl O of C₂H₃O₂", "B3LYP-D4_lengths_Å": [2.045], "ωB97M-V_bond_orders": [0.15]}, {"donor": "H₂O", "B3LYP-D4_lengths_Å": [2.119, 2.146, 2.148, 2.159, 2.165], "ωB97M-V_bond_orders": [0.12, 0.1, 0.1, 0.1, 0.1]}], "ωB97M-V_charges_e": {"Zn": 1.56, "C₂H₃O₂": -0.78, "H₂O, on average": 0.04}, "most_positive_proton": {"on": "O", "ωB97M-V_charge_e": 0.434, "B3LYP-D4_bond_length_Å": 0.971}, "ωB97M-V_levels_eV": {"highest filled": -10.314, "lowest empty": 0.432}, "ωB97M-V_dipole_D": 10.82, "ωB97M-V_SMD_solvation_energy_kJ_per_mol": -337.7, "CCSD_T1_diagnostic": 0.012, "B3LYP-D4_zero_point_energy_kJ_per_mol": 452.1, "symmetry_number": 4, "searched": {"relaxations by the learned potential": 528, "constitutions ranked by DFT": 40, "forms that DFT began to relax": 10}, "other_forms": [{"form": "[Zn(C₂H₃O₂)(H₂O)₄]⁺", "spin": "singlet", "shape": "octahedral", "donors": {"carboxyl O of C₂H₃O₂": 2, "H₂O": 4}, "free_energy_above_it_with_no_outer_waters_kJ_per_mol": {"ωB97M-V": 1.4, "PBE0-D3(BJ)": 4.3, "r²SCAN-D4": 6.1, "LC-ωPBE-D3(BJ)": -0.1}}, {"form": "[Zn(C₂H₃O₂)(H₂O)₃]⁺", "spin": "singlet", "shape": "trigonal bipyramidal", "donors": {"carboxyl O of C₂H₃O₂": 2, "H₂O": 3}, "free_energy_above_it_with_no_outer_waters_kJ_per_mol": {"ωB97M-V": 7.1, "PBE0-D3(BJ)": 6.3, "r²SCAN-D4": 15.0, "LC-ωPBE-D3(BJ)": -0.1}}], "B3LYP-D4_harmonic_wavenumbers_cm⁻¹": "57i 22 28 57 66 70 83 99 104 114 121 131 132 139 147 157 194 218 245 287 291 310 330 391 413 425 427 436 515 521 545 547 556 598 625 666 924 1010 1026 1046 1342 1404 1426 1448 1547 1575 1576 1579 1585 1605 2992 3044 3124 3162 3750 3751 3751 3752 3800 3825 3826 3827 3828", "B3LYP-D4_atoms_Å": "Zn 0.000 0.000 0.000; O -0.499 1.935 -0.434; C 0.272 2.951 -0.531; C -0.395 4.276 -0.825; O 1.523 2.897 -0.396; H 0.337 5.090 -0.897; H -0.958 4.199 -1.768; H -1.122 4.501 -0.029; O -0.081 0.243 2.150; O 0.120 -0.487 -2.100; O 2.082 0.395 0.042; O 0.326 -2.097 0.322; O -2.095 -0.463 0.111; H 0.478 0.966 2.479; H -0.973 0.444 2.476; H -0.342 -1.302 -2.357; H -0.258 0.208 -2.664; H 2.039 1.395 -0.087; H 2.490 0.246 0.910; H 0.435 -2.325 1.259; H 1.122 -2.438 -0.117; H -2.336 -1.331 -0.250; H -2.658 0.175 -0.356", "its_clusters_with_outer_waters": [{"hydrogen_bonds_given_to_the_outer_waters": 9, "hydrogen_bonds_taken_from_them": 7, "ωB97M-V_charge_on_them_e": 0.23, "B3LYP-D4_bonds_to_the_centre_Å": {"carboxyl O of C₂H₃O₂": [2.133], "H₂O": [2.108, 2.136, 2.146, 2.155, 2.178]}, "ωB97M-V_chemical_potential_less_that_with_no_outer_waters_kJ_per_mol": -13.9}], "the_first_cluster's_B3LYP-D4_atoms_Å": "Zn 0.000 0.000 0.000; O -0.553 2.050 -0.201; C 0.164 3.097 -0.218; C -0.514 4.436 -0.369; O 1.427 3.067 -0.095; H -0.410 4.988 0.580; H -0.006 5.025 -1.146; H -1.579 4.329 -0.609; O 0.272 0.236 2.125; O -0.477 -0.166 -2.047; O 2.058 0.495 -0.352; O 0.524 -2.065 0.153; O -2.086 -0.473 0.409; H 0.864 0.993 2.356; H -0.590 0.379 2.588; H -0.586 -1.066 -2.431; H 0.079 0.350 -2.683; H 1.997 1.488 -0.304; H 2.659 0.231 0.397; H 1.040 -2.230 0.981; H 1.084 -2.372 -0.614; H -2.286 -1.385 0.101; H -2.648 0.156 -0.109; O 3.638 -0.060 1.778; H 3.275 0.730 2.228; H 3.136 -0.815 2.160; O -3.186 1.707 -0.781; H -2.257 2.019 -0.648; H -3.305 1.674 -1.742; O 2.114 2.215 2.497; H 1.955 2.676 1.645; H 2.066 2.895 3.184; O -2.293 0.409 3.004; H -2.549 -0.259 3.657; H -2.437 -0.013 2.126; O 1.798 -2.000 2.545; H 1.699 -2.603 3.318; H 1.173 -1.252 2.675; O 2.907 5.376 -0.044; H 3.826 5.074 -0.088; H 2.370 4.548 -0.079; O 1.135 1.233 -3.738; H 1.923 0.670 -3.557; H 0.931 1.098 -4.675; O 1.810 -2.882 -2.057; H 2.283 -2.082 -2.382; H 0.969 -2.909 -2.561; O -0.847 -2.748 -2.941; H -1.380 -3.039 -2.166; H -1.375 -2.944 -3.729; O -1.926 -3.089 -0.434; H -2.260 -3.881 0.014; H -1.015 -2.933 -0.085; O 3.025 -0.454 -2.690; H 2.784 -0.076 -1.805; H 3.987 -0.370 -2.768; O 1.613 -3.759 4.664; H 0.742 -4.178 4.745; H 1.760 -3.339 5.527"}], "run_times": ["a search by a learned potential (OrbMol-v2, with a cheap continuum), with single points by B3LYP-D4 in C-PCM water in PySCF, 4 runs (3 to 23 atoms): 18 to 436 s each on 8 vCPUs (AMD EPYC, Intel Xeon).", "relaxation of the likeliest forms by B3LYP-D4 in C-PCM water, in PySCF, 4 runs (17 to 23 atoms): 83 to 693 s each on 8 vCPUs (AMD EPYC, Intel Xeon).", "a search by a learned potential (OrbMol-v2, with a cheap continuum), with single points and forces by B3LYP-D4 in C-PCM water in PySCF, 3 runs (19 to 23 atoms): 164 to 476 s each on 8 vCPUs (AMD EPYC).", "relaxation of the likeliest forms by B3LYP-D4 in C-PCM water, in PySCF, 2 runs (3 to 7 atoms): 17 to 29 s each on 4 vCPUs (AMD EPYC).", "vibrations by B3LYP-D4 in C-PCM water, in PySCF, 2 runs (3 to 7 atoms): 5 to 31 s each on 4 vCPUs (AMD EPYC).", "def2-TZVPD single points in PySCF, in four functionals in SMD water, and in ωB97M-V also in C-PCM and a vacuum, 9 runs (3 to 23 atoms): 11 to 651 s each on 4 vCPUs (AMD EPYC).", "vibrations by B3LYP-D4 in C-PCM water, in PySCF, 5 runs (16 to 23 atoms): 155 to 507 s each on 16 vCPUs (AMD EPYC, Intel Xeon).", "a search of outer waters by a learned potential (OrbMol-v2, with a cheap continuum), 7 runs (43 to 59 atoms): 577 to 1,092 s each on 32 vCPUs (AMD EPYC, Intel Xeon).", "relaxation with outer waters by B3LYP-D4 in C-PCM water, in PySCF, 7 runs (43 to 59 atoms): 378 to 918 s each on 16 vCPUs (AMD EPYC).", "vibrations with outer waters by B3LYP-D4 in C-PCM water, in PySCF, 12 runs (43 to 59 atoms): 1,061 to 2,474 s each on 32 vCPUs (AMD EPYC, Intel Xeon).", "def2-TZVPD single points in PySCF, in three functionals in SMD water, 3 runs (55 atoms): 1,024 to 1,275 s each on 16 vCPUs (AMD EPYC, Intel Xeon).", "def2-TZVPD single points in PySCF, in three functionals in SMD water, 3 runs (43 atoms): 897 to 1,159 s each on 8 vCPUs (AMD EPYC).", "def2-TZVPD single points in PySCF, in three functionals in SMD water (59 atoms): 717 s on 32 vCPUs (AMD EPYC)."]}